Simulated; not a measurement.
{"formula": "Ba5Bi3F", "space_group": "I4/mcm", "property": "phonon spectrum", "method": {"name": "harmonic phonons by finite displacements in r²SCAN+rVV10", "program": "The DFT code for the forces and phonopy 4.13 for the interpolation, with our own scripts for the force constants and sums", "known_error": "In our tests of r²SCAN on insulators without moments, the highest optical frequency at Γ, without any longitudinal shift, was typically 1.3% from the measured one (91 crystals) and the entropy at 298 K 1.2% (62), with nine in ten within about 6 and 4%, but one soft polar mode was 30% too low."}, "notes": ["The force constants are from frozen waves at 4 distinct wavevectors, on a superlattice that is at least 19 Å across.", "The LO–TO splitting is from Born charges and ε∞ found by perturbation theory with r²SCAN.", "The optical frequencies at Γ are without the shift of the longitudinal modes.", "The sums over the modes are given whether or not the crystal survives to each temperature, and leave out anharmonicity and thermal expansion.", "An instability between the calculated wavevectors could be missed, as could a weak one to a uniform strain.", "The Debye temperature is that of a Debye spectrum with the same mean frequency, and can lie far from the usual one, which rests on the sound waves.", "The dispersion's lines are in the reciprocal axes of the conventional cell, and run from Γ up to the wave that doubles the primitive cell. A point with * is interpolated, which is least sure for the lowest branches, and can make a real mode imaginary. At ζ = 0 the longitudinal modes have their shift for that direction.", "Wavevectors q are in the reciprocal axes of the conventional cell.", "The vibrations are calculated without spin–orbit coupling, which can shift them with such heavy atoms.", "The remaining notes are on the crystal's structure and ground state.", "The ground state's two gaps alone don't show whether spin–orbit coupling has inverted the bands.", "Without spin–orbit coupling, the gap in r²SCAN+rVV10 of a compound of Pb, Bi or Po can be far wider than the real one, as it is in PbTe and Bi₂Te₃.", "With spin–orbit coupling a gap in r²SCAN+rVV10 is usually too narrow, unless the bands are inverted, so it needn't be nearer the real one than the gap without."], "structure": {"cell": {"a": 9.54, "c": 15.502}, "sites": [["Ba", "4c", 0, 0, 0], ["Ba", "16l", 0.152, 0.652, 0.1434], ["Bi", "4a", 0, 0, 0.25], ["Bi", "8h", 0.3482, 0.8482, 0], ["F", "4b", 0, 0.5, 0.25]], "relaxed_in": "r²SCAN+rVV10", "starting_structure": "a calculated one from the Alexandria database"}, "values": {"has_imaginary_modes": false, "highest_frequency_cm-1": 251, "optical_frequencies_at_gamma_cm-1": [32, 34, 34, 44, 44, 44, 46, 46, 48, 48, 50, 50, 50, 50, 55, 55, 56, 58, 58, 63, 63, 66, 66, 66, 68, 68, 70, 71, 74, 75, 81, 81, 90, 94, 94, 95, 95, 96, 97, 98, 105, 109, 109, 133, 135, 208, 208, 209, 209, 234, 236], "highest_longitudinal_frequency_at_gamma_cm-1": 249, "frequencies_at_zone_boundary_cm-1": {"q = (0, 0, 1)": [10, 28, 28, 38, 38, 43, 44, 44, 45, 45, 45, 50, 53, 54, 54, 55, 55, 55, 56, 57, 57, 59, 62, 62, 62, 64, 66, 69, 70, 70, 70, 74, 79, 83, 83, 88, 89, 94, 94, 94, 96, 96, 101, 105, 105, 105, 132, 140, 209, 209, 212, 212, 237, 251], "q = (1/2, 1/2, 0)": [22, 29, 32, 33, 37, 41, 41, 42, 45, 46, 46, 47, 48, 48, 50, 52, 52, 53, 55, 56, 58, 58, 60, 60, 63, 64, 64, 71, 72, 73, 75, 81, 82, 83, 87, 87, 90, 92, 93, 94, 97, 98, 99, 101, 105, 113, 131, 139, 210, 210, 210, 217, 236, 241], "q = (1/2, 0, 1/2)": [23, 23, 34, 34, 37, 37, 44, 44, 46, 46, 48, 48, 50, 50, 51, 51, 54, 54, 54, 54, 58, 58, 60, 60, 65, 65, 68, 68, 69, 69, 78, 78, 79, 79, 83, 83, 90, 90, 96, 96, 100, 100, 103, 103, 108, 108, 134, 134, 210, 210, 213, 213, 239, 239]}, "dispersion_cm-1": {"(ζ, 0, 0)": {"ζ = 0": [0, 0, 0, 32, 34, 34, 44, 44, 46, 46, 47, 48, 48, 50, 50, 50, 51, 55, 55, 57, 58, 58, 63, 64, 66, 66, 66, 67, 70, 71, 72, 74, 75, 81, 90, 91, 94, 95, 95, 95, 97, 98, 103, 105, 109, 110, 133, 135, 208, 208, 209, 219, 234, 236], "ζ = 1/2*": [22, 24, 30, 37, 39, 41, 42, 42, 43, 45, 45, 47, 48, 49, 50, 52, 54, 55, 55, 57, 57, 60, 60, 62, 63, 64, 66, 68, 72, 73, 77, 77, 79, 81, 81, 81, 90, 94, 94, 98, 99, 101, 101, 103, 108, 110, 132, 137, 209, 210, 212, 216, 235, 241], "ζ = 1": [10, 28, 28, 38, 38, 43, 44, 44, 45, 45, 45, 50, 53, 54, 54, 55, 55, 55, 56, 57, 57, 59, 62, 62, 62, 64, 66, 69, 70, 70, 70, 74, 79, 83, 83, 88, 89, 94, 94, 94, 96, 96, 101, 105, 105, 105, 132, 140, 209, 209, 212, 212, 237, 251]}, "(ζ, ζ, 0)": {"ζ = 0": [0, 0, 0, 32, 34, 34, 44, 44, 46, 46, 47, 48, 48, 50, 50, 50, 51, 55, 55, 57, 58, 58, 63, 64, 66, 66, 66, 67, 70, 71, 72, 74, 75, 81, 90, 91, 94, 95, 95, 95, 97, 98, 103, 105, 109, 110, 133, 135, 208, 208, 209, 219, 234, 236], "ζ = 1/4*": [20, 21, 25, 33, 34, 41, 42, 42, 44, 46, 47, 48, 48, 49, 49, 52, 53, 53, 55, 55, 58, 59, 59, 63, 63, 64, 65, 68, 68, 73, 75, 79, 80, 84, 86, 87, 93, 94, 96, 96, 96, 98, 98, 106, 108, 112, 132, 136, 209, 209, 210, 218, 235, 239], "ζ = 1/2": [22, 29, 32, 33, 37, 41, 41, 42, 45, 46, 46, 47, 48, 48, 50, 52, 52, 53, 55, 56, 58, 58, 60, 60, 63, 64, 64, 71, 72, 73, 75, 81, 82, 83, 87, 87, 90, 92, 93, 94, 97, 98, 99, 101, 105, 113, 131, 139, 210, 210, 210, 217, 236, 241]}, "(0, 0, ζ)": {"ζ = 0": [0, 0, 0, 32, 34, 34, 44, 44, 44, 46, 46, 48, 48, 50, 50, 50, 50, 55, 55, 57, 58, 63, 63, 63, 66, 66, 66, 67, 67, 70, 74, 75, 81, 81, 85, 90, 94, 94, 95, 95, 95, 97, 105, 107, 109, 109, 133, 135, 208, 208, 209, 209, 236, 249], "ζ = 1/2*": [18, 18, 22, 26, 41, 41, 42, 42, 44, 46, 46, 49, 49, 50, 51, 53, 54, 54, 54, 60, 60, 61, 61, 63, 65, 65, 66, 67, 69, 69, 71, 75, 82, 82, 86, 89, 92, 92, 92, 94, 99, 99, 103, 106, 106, 106, 134, 137, 208, 208, 211, 211, 237, 250], "ζ = 1": [10, 28, 28, 38, 38, 43, 44, 44, 45, 45, 45, 50, 53, 54, 54, 55, 55, 55, 56, 57, 57, 59, 62, 62, 62, 64, 66, 69, 70, 70, 70, 74, 79, 83, 83, 88, 89, 94, 94, 94, 96, 96, 101, 105, 105, 105, 132, 140, 209, 209, 212, 212, 237, 251]}}, "density_of_states": {"bin_width_cm-1": 20, "percent_of_modes": [1, 9, 31, 19, 17, 7, 4, 0, 0, 0, 7, 2, 1]}, "mean_frequency_cm-1": 85, "mean_frequency_by_element_cm-1": {"Ba": 73, "Bi": 62, "F": 212}, "debye_temperature_of_the_mean_frequency_K": 163, "widest_gap_cm-1": 68, "branch_groups": [{"branches": 46, "range_cm-1": [0, 113], "kinetic_energy_percent": {"Ba": 60, "Bi": 39}}, {"branches": 2, "range_cm-1": [131, 140], "kinetic_energy_percent": {"Ba": 93}}, {"branches": 4, "range_cm-1": [208, 219], "kinetic_energy_percent": {"F": 93}}, {"branches": 2, "range_cm-1": [234, 251], "kinetic_energy_percent": {"F": 95}}], "zero_point_energy_meV_per_atom": 15.8, "vibrational_free_energy_meV_per_atom": {"50 K": 13, "100 K": 3, "200 K": -33, "298 K": -81, "600 K": -272, "1000 K": -586}, "vibrational_entropy_J_per_K_mol_atoms": {"50 K": 12.7, "100 K": 26.0, "200 K": 41.9, "298 K": 51.6, "600 K": 68.9, "1000 K": 81.6}, "isochoric_heat_capacity_J_per_K_mol_atoms": {"50 K": 16.3, "100 K": 21.6, "200 K": 23.9, "298 K": 24.5, "600 K": 24.8, "1000 K": 24.9}, "isochoric_specific_heat_at_298_K_J_per_g_K": 0.165, "mean_on_site_force_constant_N_per_m": {"Ba": 52, "Bi": 53, "F": 52}, "rms_displacement_along_one_axis_at_298_K_Å": {"Ba": 0.139, "Bi": 0.121, "F": 0.127}, "rms_displacement_along_one_axis_at_0_K_Å": {"Ba": 0.046, "Bi": 0.039, "F": 0.068}, "rms_displacement_by_axis_at_298_K_Å": {"Ba": {"c": 0.145, "perpendicular to c": 0.137}, "Bi": {"c": 0.126, "perpendicular to c": 0.117}, "F": {"c": 0.114, "perpendicular to c": 0.133}}}, "ground_state": {"method": "r²SCAN+rVV10", "program": "dft", "energy_above_hull_meV_per_atom": 0, "magnetic_order": "none"}, "notes_on_the_results": {"notes": ["The zone's boundary is listed only where a wave doubles the cell. The softest mode there has 92% of its kinetic energy on Ba. Ba moves furthest."]}, "run_times": {"this_property": ["r²SCAN+rVV10 single point, 42 runs: from 15 s (18 atoms, 128 k-points) to 7.1 min (36 atoms, 64 k-points) on 16 vCPUs, summing to 2.6 h.", "r²SCAN DFPT permittivity and Born charges with their ground state (18 atoms, 32 k-points, 686-point k-mesh for the density and further k-points of its own for the field's response): 5.5 min on 16 vCPUs (AMD EPYC).", "phonopy, phonon spectrum and thermal properties from given force constants (18 atoms): 4 s on 4 vCPUs (Intel Xeon).", "phonopy, phonon density of states from given force constants (18 atoms): 2 s on 4 vCPUs (Intel Xeon).", "phonopy, phonon dispersion from given force constants (18 atoms): 1 s on 4 vCPUs (Intel Xeon).", "Together these used 44 vCPU-hours."]}}